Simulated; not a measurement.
{"formula": "LaYNb", "space_group": "P4/nmm", "property": "plasma frequency and Fermi velocity", "method": {"name": "r²SCAN", "program": "The DFT code and BoltzTraP2 26.3.1", "known_error": "In our tests on 28 metals, its plasma frequencies missed the measured ones by 13% in the median and were mostly too high, most of all in the magnets Fe and FeSn, at 1.7 and 2.6 times the measured."}, "notes": ["BoltzTraP2 interpolated the bands from 300 irreducible k-points. The sums over the Fermi surface are at 300 K, without spin–orbit coupling. The plasma frequency is Drude's, unscreened. All electrons are taken to have one mean free path λ, which isn't calculated. Correlations that make electrons heavier are left out.", "These are the figures of the magnetic order that is given, and can change much with that order.", "The remaining notes are on the crystal's structure and ground state.", "r²SCAN can give a metal moments that are too large, or that the real one lacks, and can choose the wrong order."], "caution": "The crystal's structure or ground state is in some doubt; see the notes after the results.", "structure": {"origin_choice": 2, "cell": {"a": 3.586, "c": 13.561}, "sites": [["La", "2c", 0.25, 0.25, 0.1014], ["Y", "2c", 0.25, 0.25, 0.6947], ["Nb", "2c", 0.25, 0.25, 0.4575]], "relaxed_in": "r²SCAN", "starting_structure": "a calculated one from the Alexandria database"}, "values": {"plasma_frequency_eV": 3.32, "rms_fermi_velocity_1e5_m_per_s": 3.37, "resistivity_times_mean_free_path_1e-16_ohm_m2": 16.6, "lowest_plasma_frequency_eV": 2.51, "highest_plasma_frequency_eV": 3.66, "resistivity_times_mean_free_path_along_best_axis_1e-16_ohm_m2": 13.9, "resistivity_times_mean_free_path_along_worst_axis_1e-16_ohm_m2": 26.9, "spin_polarisation_of_current_percent": -3}, "ground_state": {"method": "r²SCAN", "program": "dft", "energy_above_hull_meV_per_atom": 121, "magnetic_order": "ferromagnetic", "kind_of_order_is_decided_in_this_method": false}, "notes_on_the_results": {"notes": ["The plasma frequency is 3.66 eV in the ab plane and 2.51 along c, with a root mean square of 3.32.", "The resistivity times λ is 13.9 × 10⁻¹⁶ Ω m² in the ab plane and 26.9 along c, with a harmonic mean of 16.6.", "The mean plasma frequency is 2.32 eV for the majority spin and 2.38 eV for the minority spin, which add in squares. In these sums the two spins have 0.73 and 0.35 states per eV and atom, with root-mean-square velocities of 2.85 and 4.26 × 10⁵ m/s. With one relaxation time, the current's spin polarisation is 3%, in favour of the minority spin.", "The remaining notes are on the crystal's structure and ground state.", "The magnetic order is undecided, since the lowest states are too close to rank with confidence."]}, "run_times": {"this_property": ["r²SCAN single point with band energies, 5 runs (6 atoms, 512 k-points, spin-polarised): from 14 s (bands at 60 k-points) to 26 s (bands at 300 k-points) on 16 vCPUs, summing to 1.7 min.", "BoltzTraP2, band interpolation and Boltzmann transport, 3 runs (6 atoms, 14 bands): from 4 s (128 irreducible k-points) to 7 s (300 irreducible k-points) on 4 vCPUs, summing to 17 s.", "Together these used 28 vCPU-minutes."]}}